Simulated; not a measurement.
{"formula": "CsSnI3", "space_group": "Pnma", "property": "the gap in a hybrid whose exact exchange follows the crystal's screening at every distance", "method": {"name": "a range-separated dielectric-dependent hybrid, starting from the crystal as relaxed in r²SCAN+rVV10", "program": "dft", "run_in": "DD-RSH-CAM with spin–orbit coupling", "in_general": "DD-RSH-CAM (Chen et al., 2018, Phys. Rev. Materials 2, 073803) has full exact exchange at short range, and at long range a share 1/ε∞, by r²SCAN. Elements beyond Ni bring spin–orbit coupling, except beside some lanthanides. Zero-point motion is omitted. On 37 semiconductors without O or Cu, at measured cells, its mean error was 0.16 eV, and plain HSE06's 0.22. Many oxides' gaps are 0.5 to 1 eV too wide. The DFT code gives the permittivity, the screening and the levels. Our own scripts fit the range, and find the band edges, taking levels between the k-mesh's points from a like hybrid of shorter range.", "caveats": ["Two forms have this group. This is the yellow one, and the black perovskite is calculated apart."]}, "values": {"band_gap_by_DD-RSH-CAM_in_eV": 3.12, "excess_of_the_least_direct_gap_over_the_band_gap_by_DD-RSH-CAM_in_eV": 0.05, "electronic_permittivity_by_r²SCAN": 4.86, "inverse_range_of_the_screening_in_Å⁻¹": 1.12}, "structure": {"cell": {"a": 10.393, "b": 4.711, "c": 17.707}, "sites": [["Cs", "4c", 0.0856, 0.25, 0.1694], ["Sn", "4c", 0.3442, 0.25, 0.9383], ["I", "4c", 0.204, 0.25, 0.791], ["I", "4c", 0.3349, 0.25, 0.4993], ["I", "4c", 0.4678, 0.25, 0.1183]], "relaxed_in": "r²SCAN+rVV10", "starting_structure": "a measured one from the Crystallography Open Database"}, "notes_on_the_results": {"notes": ["The DFT code calculated the crystal as relaxed in r²SCAN+rVV10, with no atom moved, and made its orbitals self-consistent in the dielectric-dependent hybrid DD-RSH-CAM. Here its share of exact exchange falls from 100% at short range to 20.6% at long range, and the rest is PBE's. The share is half way down when two electrons are 0.43 Å apart.", "The share at long range is the inverse of the electronic permittivity, which by perturbation theory in r²SCAN is 4.86, the mean of the principal values 4.57, 4.59 and 5.41.", "The inverse range, μ = 1.12 Å⁻¹, is fitted to the screening, as calculated at 1970 wavevectors in the random-phase approximation on r²SCAN's bands.", "Band gap in DD-RSH-CAM, with spin–orbit coupling: 3.12 eV, indirect, from a point near k = (0, 0.17, 0) to a point near k = (0.34, 0, 0). The least direct gap is 3.18 eV, at a point near k = (0.34, 0, 0). Without the coupling the band gap is 3.27 eV. The change that the coupling makes was found on a coarser k-mesh. Here k is in the reciprocal axes of the conventional cell."]}, "run_times": {"this_calculation": ["r²SCAN DFPT permittivity and Born charges with their ground state (20 atoms, 20 k-points, further k-points of its own for the field's response): 2.2 min on 16 vCPUs (Intel Xeon).", "RPA@r²SCAN dielectric matrix at one q-point with its ground state (20 atoms, 2 k-points, 3,616 empty bands, 100 eV screening cutoff): 3.5 min on 16 vCPUs (AMD EPYC).", "DD-RSH-CAM single point, 2 runs (20 atoms): 72 s (6 k-points) and 99 s (10 k-points) on 32 vCPUs (AMD EPYC).", "DD-RSH-CAM's screened stand-in single point with band energies, 2 runs (20 atoms, bands at 10 k-points): 5.5 min (10 k-points) and 8.9 min (6 k-points) on 32 vCPUs.", "r²SCAN+SOC single point with band energies (20 atoms, 8 k-points, with a search for the band edges over many further k-points): 2.0 min on 16 vCPUs (Intel Xeon).", "DD-RSH-CAM+SOC single point (20 atoms, 6 k-points): 18 min on 32 vCPUs (Intel Xeon).", "DD-RSH-CAM's screened stand-in+SOC single point with band energies (20 atoms, 6 k-points, bands at 4 k-points): 14 min on 32 vCPUs (AMD EPYC).", "Together these used 29 vCPU-hours."]}}